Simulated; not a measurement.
{"film": "amorphous In–Sn oxide (In:Sn = 9:1)", "defect": "a proton", "series": "Protons in whole cells of amorphous oxides, from film to film", "method": "Plane-wave PAW DFT in our DFT code, at the one k-point (¼, ¼, ¼) and at the film's own fixed lattice. r²SCAN found the structures, with the middle of a smooth cutoff at 330 eV in the searches and then at 540 eV. HSE06, DD-PBE0 and HISS are single points at those structures, at 510 eV. DD-PBE0 has 1/ε∞ = 0.242 of exact exchange, by the film's calculated ε∞, and HISS is a double range-separated hybrid. An even number of electrons was relaxed without spin, and then tested for a lower magnetic state in r²SCAN, but not in the hybrids. \"HSE06, relaxed\" has each structure converged again in HSE06. The search alone was at the k-point (½, ½, ½). A site is named by the metals about its O in the perfect film. The proton was relaxed from three starts on every O, and from more on the lower ones, with no anneal of the film. The hydride was relaxed in holes throughout the cell, and again about the lowest. A minimum or a hop wasn't kept if its atoms that move over 0.5 Å are 20 or more, and form a chain across the cell, and so join their own images. A glass can relax for good when it's disturbed. So at low or limiting minima the defect was undone and the film relaxed, and any gain of over 0.05 eV was added back there, and at each minimum that is nearer to that film than to the first. That test can miss a gain, so a low site may still owe some of its depth to one. It can also find a gain that a form hadn't taken, which puts that form too high. H⁻ was also searched at a few single sites of the same cell, at (¼, ¼, ¼) and with its hops. The lowest of those forms count too where, after tests for a chain and for a gain, they lie clearly under the others in r²SCAN or in a hybrid's single point. At −1, H was also searched throughout the cell as a hydroxyl beside two electrons that metals trap, mostly by drawing two metals together as the O between them made way, or by making room for a lone pair on any Sn, Sb or Ge. That search was at (¼, ¼, ¼), and passed over any form whose undoing left the glass itself lower. Each such form has its own correction for images. It had no hops, so how fast it arises is unknown. Hops between those minima were then tried in rounds, the likeliest to carry the flow first, by nudged elastic bands or from guessed saddles, and each saddle was converged and relaxed down both sides. It gets the lesser of their gains, and lies no lower than either. A converged elastic band also joins its own ends, at its top, and a low one that failed to was run longer, with twice the images. A band can step over a narrow saddle or a gain, or pass through a minimum or a hop that spans the cell, and so may join its ends too low. The search paired only minima whose O lie within 3.5 Å in the perfect film, and tried at most two hops between two O. But the film can shift two O together, so a last stage also allowed pairs whose O lie further apart, and any hop that was guessed to be low. It tried those that were likely to lower the way across, in up to six rounds. The long-range barrier is the top of the lowest way that was found from a site to its own periodic image, over the cell's lowest site, without the zero-point energy. The diffusivity D is that of one defect in equilibrium on the whole periodic network, as the mean of three axes. The search aims at the lowest way in any direction, so D is often that of one channel, which repeats from cell to cell. Rates are from harmonic transition-state theory with quantum modes and no thermal expansion, times Skodje and Truhlar's tunnelling factor for a parabolic barrier. A prefactor is one saddle's rate divided by exp(−barrier/kT), so it includes the zero-point energy, which the barrier leaves out. Every method's rate has r²SCAN's prefactor, in which any other mode within 15 cm⁻¹ of zero counts as 15. The modes are the whole cell's, at the search's settings. A site's share of the time includes its vibrations' free energy, and a rate from the lowest site counts only for that site's share. Only the sites and saddles that matter most were converged at 540 eV, and have their own hybrids and modes. The rest keep the search's energies, moved as those moved on average, though a hybrid can reorder them by a few tenths of an eV. A step's free energy is never taken as lower than that of either end. Where unconverged minima more than halved D in that way, the weightiest were converged too. A missed hop would make D too low, and a missed deeper site too high. A real film also has rarer and deeper sites than one cell, and other defects that trap, so fewer defects should move more slowly there. A formation energy has the Fermi level at the same method's conduction edge, with the atoms at rest, counts O from ½O₂ and H from ½H₂, and has Kumagai and Oba's correction for a charge's images, as the mean over the cell's converged structures at that charge. The level is the Fermi level at which the lowest forms that were found at the two charges tie, wherever they lie in the cell. It's counted from that edge, so one in the gap is negative. D at the edge is for the Fermi level at the conduction edge, if the proton freely becomes the cell's lowest hydride or, where that was searched, its lowest hydroxyl beside two trapped electrons, which are assumed not to move. It counts H's own three modes in each. A hydride can in fact hop, which may raise it by several decades where the (+1/−1) level is in the gap, while a lower form at −1 would lower it. A metal counts as bonded to O and to H within 2.65 and 2.45 Å for In and 2.6 and 2.35 Å for Sn. A bond to O is broken or made if it passes that by 0.15 Å on both sides.", "film's_making": "The film is modelled by 6 cubic and periodic cells of 153 atoms, with no surface and no hydrogen of their own. They're fully oxidised (In at +3, Sn at +4), so no cation dopes them, and they have no carriers. A learned potential cooled each from a melt, at 30 K/ps from 1,900 to 700 K, at no pressure. Its cations began mixed at random, and cells so small can't show whether they would separate. 6 more of this film's cells were dropped for beginning to crystallise. r²SCAN relaxed the cells to zero pressure, though a cube keeps a shear stress, mostly of 1 to 2 GPa, and aged them: it put a vacancy (neutral, and +2) or a proton at each O, or a hydride beside each metal atom, relaxed, undid that and relaxed again, and kept forms that were over 0.04 eV lower with no O–O or metal–metal bond. A wider search can still find lower ones. A sputtered or ALD film isn't made so, and its structure may differ.", "known_errors": "The following tests are of the same methods in amorphous In–Ga–Zn oxides, and not in this film. In six cells of different compositions, r²SCAN's search went on with more starts at every O and about 70% more hops, but within its limits on which minima it pairs. That moved the barrier by at most 0.04 eV (3%), and D at 300 °C by at most 0.4 of a decade. An anneal by a learned potential, of 32 ps at up to 900 K, then led to a deeper site in two, by 0.12 and 0.18 eV (9 and 15% of the barrier, and about a decade in D), or in all six, by up to 0.5, if changes that span the cell count. In 14 cells the lowest site and the two weightiest saddles were converged again in a cell eight times as large, in r²SCAN at the lower cutoff and with no new search. The heights of 27 saddles moved by 0.12 eV (root mean square; 9% of the mean barrier), and by up to 0.3, while 1 didn't converge. None of those cells was of lowered density. Some of a site's depth in a hybrid may be a gain of the film's that r²SCAN lacks. The remaining tests were of single hops in such films. At the full cutoff and with opposite finite differences, 12 hops' r²SCAN prefactors moved by 0.08 of a decade (root mean square; 20%), but the harmonic approximation itself wasn't tested. At the same structures, 31 r²SCAN barriers differed in VASP by 0.05 eV (root mean square; 6%). Against the RPA at the same structures, 36 barriers of defects with H were on average 12% lower in r²SCAN, and 7 to 8% in HSE06 and DD-PBE0, while HISS's scattered by 12%. For 24 of bare vacancies, the root mean square difference was 5% in HSE06 and DD-PBE0, 10% in r²SCAN and 14% in HISS.", "lab_check": "Nothing that this method gives for defects in this film has been checked against measurements. Against six measured amorphous oxides with Sn or Mg, HSE06's gaps were on average 31% too narrow, and HISS's and DD-PBE0's 12 and 15% off (root mean squares). What follows is of the same method in oxides of In, Ga and Zn alone. For H⁺ in crystalline In₂O₃, HSE06's diffusivity at 450 °C was 6 times the measured one, within our bar of 30 times, but its activation energy was 44% (0.21 eV) too high, which misses our bar of 25%. In amorphous InGaZnO₄, HSE06's diffusivity (a geometric mean of eight cells) was off from four measured ones by a factor of 12 (from the logarithms' root mean square), within the bar of 30, being about 12 times too low at 100 °C and 19 times too high at 400. Its activation energy was 54% (0.44 eV) over the slope through those four, which misses the bar of 25%, and the other methods' were 46 to 68% over. The search was widened after the first comparison, in which HSE06 had a factor of 14 and 61%. The four are from one study, by way of a later paper's figure, of films rich in H whose ratio we took to be 1:1:1, and don't lie on one line: deuterium's slope up to 200 °C is 0.89 eV, and H's from 300 °C is 1.29. In crystalline ZnO, where we set no bar as measured slopes disagree, HSE06's diffusivity at 300 °C was about 85 times two measured ones, which traps may lower. Models of films' anneals and transistors' drift that were built on like calculations have missed their tests against measurements.", "cell": {"name": "cell 2", "atoms": "In54 Sn6 O93", "side_Å": 12.59, "film's_density_g/cm³": 6.94, "defects_per_cm³": "5e+20"}, "search": "420 relaxations and 411 tried hops (6 of them in the last stage) gave 339 minima and 293 saddles that were kept. Of those, 6 sites and 15 tops were converged at 540 eV and kept, which in r²SCAN at 300 °C have 98% of the defect's time and 58% of the resistance. The main ones are given.", "lowest_sites": [{"site": "O 93 (In3)", "hydrogen": [{"nearest_O_Å": 0.988, "next_O_Å": 1.75, "between_those_O_Å": 2.74, "nearest_O's_metals": "In at 2.21 Å (6 O), In at 2.32 Å (6 O), In at 2.35 Å (7 O)", "Bader_charge_e": 0.6}], "film's_change": {"furthest_move": "O by 1.04 Å", "move_over_0.5_Å": "3 O", "bonds_broken": "3 In–O", "bonds_made": "2 In–O"}, "over_the_lowest_eV": {"r²SCAN": 0.0, "HSE06": 0.0, "DD-PBE0": 0.0, "HISS": 0.0, "HSE06, relaxed": 0.0}, "share_of_the_defect's_time_in_r²SCAN": {"100 °C": "80%", "400 °C": "67%"}}, {"site": "O 93 (In3)", "hydrogen": [{"nearest_O_Å": 0.989, "next_O_Å": 1.75, "between_those_O_Å": 2.74, "nearest_O's_metals": "In at 2.21 Å (6 O), In at 2.31 Å (7 O), In at 2.39 Å (6 O)", "Bader_charge_e": 0.6}], "film's_change": {"furthest_move": "O by 0.97 Å", "move_over_0.5_Å": "1 O and 1 In", "bonds_broken": "1 In–O", "bonds_made": "2 In–O"}, "over_the_lowest_eV": {"r²SCAN": 0.03, "HSE06": 0.07, "DD-PBE0": 0.06, "HISS": 0.08, "HSE06, relaxed": 0.07}, "share_of_the_defect's_time_in_r²SCAN": {"100 °C": "19%", "400 °C": "23%"}}], "lowest_way_across_in_r²SCAN": {"steps": 23, "sites": "O 131 (In4), O 89 (In3), O 126 (In4), O 94 (In3), O 71 (In4), O 93 (In3), O 97 (In4), O 113 (In4), O 88 (In3), O 131 (In4)"}, "limiting_steps": [{"step": "the proton turns on its O", "top": "a saddle", "sites": ["In4"], "H_moves_Å": 1.97, "film's_change": {"furthest_move": "In by 1.06 Å", "move_over_0.5_Å": "3 In and 3 O", "bonds_broken": "6 In–O", "bonds_made": "6 In–O"}, "hydrogen": [{"nearest_O_Å": 0.962, "next_O_Å": 2.02, "between_those_O_Å": 2.8, "nearest_O's_metals": "In at 2.09 Å (6 O), In at 2.17 Å (6 O)", "Bader_charge_e": 0.57}], "atoms_within_3.5_Å_of_the_moving_H_xyz": "H 0.00 0.00 0.00; O 0.43 0.78 -0.37; O -0.79 -1.72 -0.70; O -0.64 -0.76 1.92; In 0.64 -2.15 0.80; In -2.31 -0.92 0.46; In -0.02 2.53 0.68; In 2.45 0.58 -1.13; O 2.09 -1.11 1.88; O -2.18 2.12 1.17; O 0.16 1.69 2.83; In -1.91 1.84 -2.05; O -3.20 0.56 -0.93; O 1.84 -0.63 -2.78", "imaginary_wavenumber_cm⁻¹": 488, "over_the_lowest_site_eV": {"r²SCAN": 1.01, "HSE06": 0.84, "DD-PBE0": 0.85, "HISS": 0.68, "HSE06, relaxed": 0.83}, "prefactor_from_r²SCAN's_lowest_site_THz": {"100 °C": 0.56, "200 °C": 0.62, "300 °C": 0.67, "400 °C": 0.71}, "share_of_the_network's_resistance_in_r²SCAN": {"100 °C": "40%", "400 °C": "16%"}}, {"step": "the proton moves to another O", "top": "a saddle", "sites": ["In3", "In4"], "H_moves_Å": 1.68, "film's_change": {"furthest_move": "In by 0.39 Å", "bonds_broken": "1 In–O", "bonds_made": "1 In–O"}, "hydrogen": [{"nearest_O_Å": 1.168, "next_O_Å": 1.29, "between_those_O_Å": 2.41, "nearest_O's_metals": "In at 2.15 Å (6 O), In at 2.21 Å (6 O), In at 2.25 Å (6 O)", "Bader_charge_e": 0.59}], "atoms_within_3.5_Å_of_the_moving_H_xyz": "H 0.00 0.00 0.00; O -0.59 -0.33 0.95; O 0.21 0.48 -1.18; In -1.93 0.91 -0.30; O 1.36 1.62 1.47; In -0.55 -2.44 0.59; In 2.25 -0.33 1.38; In 1.22 2.36 -0.48; In 1.58 -0.91 -2.13; O 2.74 0.16 -0.62; O -1.81 -1.86 -1.12; O -0.90 2.88 -0.53; O 0.71 -2.72 -1.34; O 1.57 -2.47 1.17; In -0.67 -0.37 3.20; O -2.19 1.07 -2.43", "imaginary_wavenumber_cm⁻¹": 909, "over_the_lowest_site_eV": {"r²SCAN": 1.19, "HSE06": 1.23, "DD-PBE0": 1.23, "HISS": 1.29, "HSE06, relaxed": 1.24}, "prefactor_from_r²SCAN's_lowest_site_THz": {"100 °C": 390.0, "200 °C": 150.0, "300 °C": 82.0, "400 °C": 56.0}, "share_of_the_network's_resistance_in_r²SCAN": {"100 °C": "14%", "400 °C": "6%"}}, {"step": "the proton turns on its O", "top": "a saddle", "sites": ["In3"], "H_moves_Å": 2.5, "film's_change": {"furthest_move": "O by 0.51 Å", "move_over_0.5_Å": "1 O"}, "hydrogen": [{"nearest_O_Å": 0.977, "next_O_Å": 1.86, "between_those_O_Å": 2.68, "nearest_O's_metals": "In at 2.06 Å (6 O), In at 2.12 Å (5 O)", "Bader_charge_e": 0.58}], "atoms_within_3.5_Å_of_the_moving_H_xyz": "H 0.00 0.00 0.00; O 0.12 -0.36 0.90; O -1.32 0.15 -1.30; In -1.90 -0.94 0.61; In 2.05 0.34 0.86; O 1.36 1.72 -0.83; O 2.12 -0.96 -1.01; O -1.48 2.03 0.79; In -0.66 2.35 -1.11; In -0.56 -1.12 -2.87; O -1.71 -2.82 -0.26; Sn 2.48 0.67 -2.29", "imaginary_wavenumber_cm⁻¹": 101, "over_the_lowest_site_eV": {"r²SCAN": 1.05, "HSE06": 0.97, "DD-PBE0": 0.98, "HISS": 0.9, "HSE06, relaxed": 0.97}, "prefactor_from_r²SCAN's_lowest_site_THz": {"100 °C": 0.73, "200 °C": 0.8, "300 °C": 0.85, "400 °C": 0.88}, "share_of_the_network's_resistance_in_r²SCAN": {"100 °C": "10%", "400 °C": "12%"}}, {"step": "the proton moves to another O", "top": "a saddle", "sites": ["In3Sn", "In4"], "H_moves_Å": 1.86, "film's_change": {"furthest_move": "O by 0.64 Å", "move_over_0.5_Å": "1 O and 1 In", "bonds_broken": "5 In–O", "bonds_made": "3 In–O"}, "hydrogen": [{"nearest_O_Å": 1.244, "next_O_Å": 1.26, "between_those_O_Å": 2.49, "nearest_O's_metals": "Sn at 2.17 Å (6 O), In at 2.29 Å (5 O), In at 2.49 Å (6 O), In at 2.53 Å (5 O)", "Bader_charge_e": 0.59}], "atoms_within_3.5_Å_of_the_moving_H_xyz": "H 0.00 0.00 0.00; O -0.37 -0.03 -1.19; O 0.14 -0.05 1.25; In -1.42 -1.79 -0.14; O 1.71 1.72 -0.57; O -2.38 -0.16 0.82; In 1.98 0.92 1.41; In -1.24 1.67 1.67; In 0.08 2.44 -1.50; Sn 0.70 -1.39 -2.48; O 0.20 -2.74 -1.09; O -1.71 2.43 -0.41; In -2.76 0.72 -1.13; O 2.56 -0.70 -2.15; O 3.07 -0.99 1.22; O 0.55 2.89 1.81", "imaginary_wavenumber_cm⁻¹": 1174, "over_the_lowest_site_eV": {"r²SCAN": 1.17, "HSE06": 1.16, "DD-PBE0": 1.17, "HISS": 1.2, "HSE06, relaxed": 1.1}, "prefactor_from_r²SCAN's_lowest_site_THz": {"100 °C": 920.0, "200 °C": 310.0, "300 °C": 160.0, "400 °C": 110.0}, "share_of_the_network's_resistance_in_r²SCAN": {"100 °C": "5%", "400 °C": "5%"}, "sets_the_barrier_in": ["HSE06, relaxed"]}, {"step": "the film rearranges about the defect", "top": "a saddle", "sites": ["In4"], "H_moves_Å": 1.16, "film's_change": {"furthest_move": "In by 1.36 Å", "move_over_0.5_Å": "1 In and 2 O", "bonds_broken": "3 In–O", "bonds_made": "2 In–O"}, "hydrogen": [{"nearest_O_Å": 0.98, "next_O_Å": 1.83, "between_those_O_Å": 2.62, "nearest_O's_metals": "In at 2.18 Å (5 O), In at 2.23 Å (5 O), In at 2.25 Å (6 O)", "Bader_charge_e": 0.58}], "atoms_within_3.5_Å_of_the_moving_H_xyz": "H 0.00 0.00 0.00; O 0.01 -0.95 0.25; O -0.06 0.92 -1.58; O 0.04 1.45 1.64; In 0.77 -1.08 -1.85; In 0.11 -0.52 2.39; In -0.72 2.33 -0.19; In -2.24 -1.10 0.23; O -2.53 1.21 0.65; O -2.16 -1.06 -1.86; O -1.94 -1.05 2.37; O 1.38 3.16 -0.22; O 2.77 -1.58 -1.44", "imaginary_wavenumber_cm⁻¹": 28, "over_the_lowest_site_eV": {"r²SCAN": 1.08, "HSE06": 1.08, "DD-PBE0": 1.08, "HISS": 1.1, "HSE06, relaxed": 1.12}, "prefactor_from_r²SCAN's_lowest_site_THz": {"100 °C": 0.94, "200 °C": 0.93, "300 °C": 0.93, "400 °C": 0.94}, "share_of_the_network's_resistance_in_r²SCAN": {"100 °C": "3%", "400 °C": "2%"}, "sets_the_barrier_in": ["r²SCAN", "HSE06", "DD-PBE0"]}, {"step": "the proton turns on its O", "top": "a saddle", "sites": ["In3Sn"], "H_moves_Å": 1.74, "film's_change": {"furthest_move": "In by 1.17 Å", "move_over_0.5_Å": "3 In and 5 O", "bonds_broken": "7 In–O", "bonds_made": "8 In–O"}, "hydrogen": [{"nearest_O_Å": 0.967, "next_O_Å": 2.22, "between_those_O_Å": 2.75, "nearest_O's_metals": "Sn at 2.12 Å (6 O), In at 2.21 Å (6 O)", "Bader_charge_e": 0.56}], "atoms_within_3.5_Å_of_the_moving_H_xyz": "H 0.00 0.00 0.00; O 0.90 0.17 0.29; O -0.55 1.11 -1.84; O -1.92 -1.20 -0.14; In -1.98 1.14 -0.34; Sn 2.01 -0.97 -1.10; In 1.20 -1.05 2.12; O 1.31 -2.40 0.38; O -2.14 1.02 1.72; O -0.70 -1.06 2.85; O 0.83 -2.15 -2.24; O 1.09 3.03 0.06; O 2.29 0.63 -2.33; In -1.29 -2.56 -1.70; In 1.03 2.52 -2.03; O 3.30 -0.79 0.55; In 2.14 2.24 1.55", "imaginary_wavenumber_cm⁻¹": 240, "over_the_lowest_site_eV": {"r²SCAN": 1.18, "HSE06": 1.12, "DD-PBE0": 1.13, "HISS": 1.11, "HSE06, relaxed": 1.11}, "prefactor_from_r²SCAN's_lowest_site_THz": {"100 °C": 1.5, "200 °C": 1.5, "300 °C": 1.5, "400 °C": 1.5}, "share_of_the_network's_resistance_in_r²SCAN": {"100 °C": "0%", "400 °C": "0%"}, "sets_the_barrier_in": ["HISS"]}], "long-range_barrier_eV": {"r²SCAN": 1.08, "HSE06": 1.08, "DD-PBE0": 1.08, "HISS": 1.11, "HSE06, relaxed": 1.1}, "its_range_across_methods": {"eV": 0.03, "percent_of_their_mean": 3}, "that_barrier_plus_the_lowest_site's_formation_energy_eV": {"r²SCAN": -0.64, "HSE06": -0.56, "DD-PBE0": -0.28, "HISS": -0.16, "HSE06, relaxed": -0.5}, "level_(+1/−1)_between_the_lowest_forms,_with_H⁻_alone_at_−1,_from_the_conduction_edge_eV": {"r²SCAN": 1.51, "HSE06": 1.38, "DD-PBE0": 1.12, "HISS": 0.77, "HSE06, relaxed": 1.34}, "that_level_with_the_lower_of_H⁻_and_a_hydroxyl_beside_two_trapped_electrons_eV": {"r²SCAN": 1.28, "HSE06": 1.12, "DD-PBE0": 0.86, "HISS": 0.77, "HSE06, relaxed": 1.07}, "methods_agree_on_that_one's_sign": true, "note_on_it": "In r²SCAN and HSE06 it rests on a shallow trap, whose electrons the band may take in a larger cell.", "diffusivity": {"100 °C": {"log10_of_D_in_cm²/s": {"r²SCAN": -16.2, "HSE06": -15.9, "DD-PBE0": -15.9, "HISS": -16.0, "HSE06, relaxed": -15.9}, "range_in_decades": 0.3, "log10_of_D_at_the_edge": "the same", "proton's_over_deuteron's_in_r²SCAN": 1.9}, "200 °C": {"log10_of_D_in_cm²/s": {"r²SCAN": -13.2, "HSE06": -12.8, "DD-PBE0": -12.9, "HISS": -12.9, "HSE06, relaxed": -12.8}, "range_in_decades": 0.4, "log10_of_D_at_the_edge": "the same", "proton's_over_deuteron's_in_r²SCAN": 1.6}, "300 °C": {"log10_of_D_in_cm²/s": {"r²SCAN": -11.2, "HSE06": -10.9, "DD-PBE0": -10.9, "HISS": -11.0, "HSE06, relaxed": -10.9}, "range_in_decades": 0.4, "log10_of_D_at_the_edge": "the same", "proton's_over_deuteron's_in_r²SCAN": 1.5}, "400 °C": {"log10_of_D_in_cm²/s": {"r²SCAN": -9.9, "HSE06": -9.5, "DD-PBE0": -9.6, "HISS": -9.6, "HSE06, relaxed": -9.5}, "range_in_decades": 0.4, "log10_of_D_at_the_edge": "the same", "proton's_over_deuteron's_in_r²SCAN": 1.4}}, "Arrhenius_fit_of_D": {"activation_energy_eV": {"r²SCAN": 1.05, "HSE06": 1.05, "DD-PBE0": 1.06, "HISS": 1.06, "HSE06, relaxed": 1.06}, "log10_of_D0_in_cm²/s": {"r²SCAN": -2.0, "HSE06": -1.6, "DD-PBE0": -1.7, "HISS": -1.6, "HSE06, relaxed": -1.6}}, "notes": ["The defect was undone at 60 minima of charge +1, and the film gained under 0.05 eV at each.", "At 1 of these sites and saddles the modes failed, or didn't suit a minimum or a saddle, so the others' stand in."], "run_times": ["rough r²SCAN relaxations of a search, in our DFT code, 66 runs (153 atoms): 30 to 544 s each on 4 vCPUs (AMD EPYC, Intel Xeon).", "rough r²SCAN searches for saddles, from guesses or nudged elastic bands, with their descents, in our DFT code, 406 runs (154 atoms): 113 to 4,990 s each on 4 vCPUs (AMD EPYC, Intel Xeon).", "rough r²SCAN nudged elastic bands with twice the images, and their saddles and descents, in our DFT code, 3 runs (154 atoms): 604 to 1,825 s each on 8 vCPUs (AMD EPYC, Intel Xeon).", "r²SCAN relaxation and single point, in our DFT code, 6 runs (154 atoms): 149 to 341 s each on 8 vCPUs (AMD EPYC, Intel Xeon).", "single points in HSE06, DD-PBE0, HISS, with the search for lower states, in our DFT code, 21 runs (154 atoms): 37 to 68 s each on one H100.", "HSE06 relaxation and single point, in our DFT code, 6 runs (154 atoms): 21 to 27 s each on one H100.", "the whole cell's rough r²SCAN force constants, by finite differences, in our DFT code, 21 runs (154 atoms): 118 to 159 s each on one H100.", "r²SCAN saddle search and single point, in our DFT code, 15 runs (154 atoms): 185 to 688 s each on 8 vCPUs (AMD EPYC, Intel Xeon).", "HSE06 saddle search and single point, in our DFT code, 15 runs (154 atoms): 26 to 51 s each on one H100.", "the molecule H₂ in each method, in our DFT code (2 atoms): 97 s on 8 vCPUs (AMD EPYC)."]}